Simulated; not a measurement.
{"formula": "Ta2VGa2", "space_group": "P4/mbm", "property": "relaxed structure and formation energy", "method": {"name": "r²SCAN", "program": "dft", "known_error": "On alloys and other crystals with few anions or none in our tests, it missed measured formation enthalpies by 0.05 eV per atom and volumes by 1.5% on average. Its competing phases and elements may have used any of our builds. Put on one zero, their energies agreed within 0.13 meV per atom in nine of ten, but about one magnetic run in fifty ended in another state."}, "notes": ["A learned potential took the relaxation's first steps, and DFT finished it. No distortion of lower symmetry was looked for, except any that an order of spins or orbitals brings, so the crystal may be unstable against one.", "The values with spin–orbit coupling rest on a further run, with no atom moved. All the others leave it out.", "The hull is built from a list of measured and predicted phases of these elements, in the same method. Most of those were relaxed by a learned potential and then loosely by DFT, which in a few left the potential's cell as it was.", "In our tests the cohesive energies of 22 transition metals missed by 0.4 eV per atom on average, and a compound carries its elements' errors in proportion.", "The states at the Fermi level are averaged over about 0.1 eV.", "The formation energy is relative to bcc Ta, bcc V and α-Ga.", "Our list of phases has no other structure of this formula, so none was compared."], "caution": "Some of these results are doubtful; see the notes after them.", "structure": {"cell": {"a": 6.637, "c": 3.564}, "sites": [["Ta", "4g", 0.1742, 0.6742, 0], ["V", "2b", 0, 0, 0.5], ["Ga", "4h", 0.3708, 0.8708, 0.5]], "relaxed_in": "r²SCAN", "before_relaxation": {"source": "a calculated one from the Alexandria database", "space_group": "P4/mbm", "cell": {"a": 6.69, "c": 3.583}, "sites": [["Ta", "4g", 0.1735, 0.6735, 0], ["V", "2b", 0, 0, 0.5], ["Ga", "4h", 0.3699, 0.8699, 0.5]]}}, "values": {"formation_energy_eV_per_atom": -0.27, "energy_above_hull_meV_per_atom": 70, "cohesive_energy_eV_per_atom": 5.52, "band_gap_eV": 0.0, "states_at_fermi_level_per_eV_per_atom": 0.38, "unenhanced_sommerfeld_coefficient_mJ_per_K2_per_mol_of_atoms": 0.9, "density_g_per_cm3": 11.68, "volume_Å3_per_atom": 15.7, "magnetic_order": "none", "list_of_orders": [{"order": "parallel spins (0.4 μB on V)", "energy_meV_per_magnetic_atom": -2.2}, {"order": "no moments", "energy_meV_per_magnetic_atom": 0}], "formation_energy_with_spin_orbit_eV_per_atom": -0.27, "band_gap_with_spin_orbit_eV": 0.0, "states_at_fermi_level_with_spin_orbit_per_eV_per_atom": 0.39, "dimensions_of_bonding": 3, "is_polar": false, "nearest_neighbours_Å": {"Ga–Ga": 2.43, "Ta–Ga": 2.56, "V–Ga": 2.61}, "neighbours": {"Ta": "6 Ga (2 at 2.56 and 4 at 2.71 Å), 4 V at 3.03 Å and 7 Ta (1 at 3.27, 4 at 3.47 and 2 at 3.56 Å)", "V": "4 Ga at 2.61 Å and 8 Ta at 3.03 Å [distorted cuboctahedron]", "Ga": "1 Ga at 2.43 Å, 6 Ta (2 at 2.56 and 4 at 2.71 Å) and 2 V at 2.61 Å"}, "shortest_distances_of_other_pairs_Å": {"V–V": 3.56}, "lowest_mixture_of_other_formulas": [{"formula": "Ta3Ga2", "space_group": "P4/mbm", "share_of_atoms": 0.667, "formation_energy_eV_per_atom": -0.364, "structure_is_from": "the Materials Project"}, {"formula": "VGa", "space_group": "P4/mmm", "share_of_atoms": 0.2, "formation_energy_eV_per_atom": -0.301, "structure_is_by_analogy": true}, {"formula": "V3Ga", "space_group": "Fm-3m", "share_of_atoms": 0.133, "formation_energy_eV_per_atom": -0.278, "structure_is_from": "our own calculations"}], "energy_above_that_mixture_meV_per_atom": 70}, "notes_on_the_results": {"notes": ["This is the lowest state found from eight collinear starts. The list's distances and energies, per V, are from rougher runs with fewer k-points, on the structure relaxed from parallel spins. With the two compared states relaxed and with the full k-points, the lowest of them loses its moments."]}, "run_times": {"relaxation_and_ground_state": ["The learned potential PET-OMat, first guess at the structure, which DFT may not use (10 atoms): 12 s on 4 vCPUs (AMD EPYC).", "r²SCAN single point, 9 runs: from 8 s (10 atoms, 192 k-points, light settings) to 37 s (20 atoms, 96 k-points, spin-polarised, light settings) on 4 vCPUs (AMD EPYC), summing to 2.8 min.", "r²SCAN single point, 3 runs (spin-polarised): from 15 s (10 atoms, 576 k-points) to 23 s (20 atoms, 96 k-points, light settings) on 16 vCPUs (AMD EPYC), summing to 54 s.", "r²SCAN relaxation (10 atoms, 224 k-points, 5 steps): 18 s on 4 vCPUs (AMD EPYC).", "r²SCAN single point (20 atoms, 96 k-points, spin-polarised, light settings): 37 s on 16 vCPUs (AMD EPYC).", "r²SCAN single point with band energies (10 atoms, 300 k-points, bands at 158 k-points): 8 s on 16 vCPUs (AMD EPYC).", "r²SCAN single point with density of states (10 atoms, 108 k-points, 864-point k-mesh for the density of states): 17 s on 4 vCPUs (AMD EPYC).", "r²SCAN+SOC single point with density of states (10 atoms, 108 k-points, 864-point k-mesh for the density of states): 18 s on 16 vCPUs (AMD EPYC).", "Together these used 45 vCPU-minutes."]}}